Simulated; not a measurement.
{"formula": "LaCO", "space_group": "C2/m", "property": "orbital make-up of the electronic states", "method": {"name": "r²SCAN, with Löwdin's projections of the states", "program": "our DFT code", "known_error": "In our tests on 61 crystals, our DFT code and VASP agreed within 0.05 eV on a centre and 1 point on a share nine times in ten, but another choice of orbitals often changes a share by 10 to 60% of itself, and typically moves a centre by 0.1 eV, or by 0.3 for an early metal's d and 0.7 for a metal's p."}, "notes": ["Our DFT code projects the states on free atoms' orbitals, made orthogonal by Löwdin's method, and our own script averages over energy, so counts and shares are approximate.", "A shell's centre is the mean energy of the middle 80% of its filled states, over all its element's atoms, and its marks are the means around their 10% and 90% points. Its count includes its share of the bonds, so a formally empty shell has one too.", "What a shell has below the lowest energy that is counted, as in the 2s bands of N, O and F, is left out, so its count can be short.", "Energies are from the valence-band top, and states are counted down to −12 eV. A shell may have gaps between its marks, so its centre is a mean and needn't be a level. Weight in a distant band can pull a mark far out, and the centre too.", "The shares of the highest filled and the lowest empty state are means over any states that are degenerate with them. Those within 0.3 eV can differ, since a flatter band nearby can outweigh that state.", "The rest of the states lies in shells that aren't named, such as most elements' outer s, or in no orbital, as between the atoms. Most metals' empty p shells aren't projected on, so their neighbours' counts and shares take in part of that weight.", "The d shell of La is wide enough to take in part of the neighbours' states, so its weight in the filled states can be too high.", "The f shell of La is empty in the free atom, so its count is mixed in from other states, and its weight in the filled states depends much on the projection.", "r²SCAN puts the empty f levels of La too low, so their share of the lowest empty states can be too high.", "The remaining notes are on the crystal's structure and ground state.", "The gap in r²SCAN is typically 20 to 30% too narrow, by our tests."], "values": {"filled_shells": {"La 5d": {"electrons_per_atom": 1.2, "centre_eV": -1.91, "lower_mark_eV": -3.2, "upper_mark_eV": -0.8}, "La 4f": {"electrons_per_atom": 0.2, "centre_eV": -1.14, "lower_mark_eV": -2.2, "upper_mark_eV": -0.3}, "C 2p": {"electrons_per_atom": 2.8, "centre_eV": -1.3, "lower_mark_eV": -3.3, "upper_mark_eV": -0.4}, "O 2p": {"electrons_per_atom": 4.7, "centre_eV": -1.52, "lower_mark_eV": -2.3, "upper_mark_eV": -0.5}}, "shares_within_0.3_eV_of_the_valence_band_top_percent": {"C 2p": 44, "O 2p": 31, "La 4f": 4, "La 5d": 4, "the rest": 17}, "shares_within_0.3_eV_of_the_conduction_band_bottom_percent": {"La 5d": 38, "C 2p": 30, "La 4f": 22, "O 2p": 4, "the rest": 5}, "shares_of_the_highest_filled_state_percent": {"O 2p": 48, "C 2p": 31, "La 4f": 5, "La 5d": 1, "the rest": 15}, "shares_of_the_lowest_empty_state_percent": {"C 2p": 36, "La 5d": 35, "La 4f": 19, "O 2p": 1, "the rest": 8}}, "structure": {"cell": {"a": 7.087, "b": 4.003, "c": 7.351, "beta": 95.47}, "sites": [["La", "4i", 0.184, 0, 0.2077], ["C", "4i", 0.4594, 0, 0.5718], ["O", "4i", 0.1524, 0, 0.8794]], "relaxed_in": "r²SCAN", "starting_structure": "a calculated one from the Materials Project"}, "ground_state": {"method": "r²SCAN", "program": "our DFT code", "energy_above_hull_meV_per_atom": 34, "magnetic_order": "none"}, "run_times": {"this_property": ["Our DFT code, r²SCAN single point with density of states (6 atoms, 196 k-points, 2,048-point k-mesh for the density of states): 11 s on 16 vCPUs (AMD EPYC)."]}}